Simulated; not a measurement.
{"formula": "Cd3SeS2", "space_group": "Fdd2", "property": "point defect", "of": {"defect": "Co on Cd's site", "site": ["Cd", "16b", 0.007, 0.0815, 0.5045]}, "method": {"name": "HSE06 supercell at one k-point, with the atoms held where r²SCAN+rVV10 left them after a search in PBEsol, and corrected for its size", "program": "VASP 6.6.1, with our DFT code for the band gap and the permittivities, and pydefect 0.10.1 for the correction", "known_error": "Twelve levels of V to Ni in five semiconductors, none an oxide or halide, lay 0.2 eV too near the valence band on average and up to 0.75."}, "notes": ["VASP then ran HSE06 on four of the defect's structures and on the perfect cell, with the atoms held. Those are the states that were stable in r²SCAN or might become so, with any other spin that lay lowest in PBEsol but that neither of the two could hold, and the hybrid hasn't tested any other charge. The valence-band top is the perfect cell's highest level, moved by r²SCAN's step from its k-point to the true top, and the gap of 1.9 eV is HSE06's by our DFT code.", "Where Co has a partly filled d or f shell, its levels are less sure, since its structures and spins come from semilocal functionals, and a hybrid too can misplace such a shell.", "Only the nearest neighbours are listed, so longer bonds may be left out.", "The remaining notes are on the crystal's structure and ground state.", "The gap in r²SCAN+rVV10 is typically 20 to 30% too narrow, by our tests."], "caution": "Some of these results are doubtful; see the notes after them.", "structure": {"cell": {"a": 8.391, "b": 25.18, "c": 11.857}, "sites": [["Cd", "16b", 0.0003, 0.2462, 0], ["Cd", "16b", 0.007, 0.0815, 0.5045], ["Cd", "16b", 0.0073, 0.4174, 0.5066], ["Se", "16b", 0.0007, 0.3317, 0.1283], ["S", "8a", 0, 0, 0.1292], ["S", "8a", 0, 0, 0.6293], ["S", "16b", 0.0004, 0.1656, 0.1284]], "relaxed_in": "r²SCAN+rVV10", "starting_structure": "a calculated one from the Alexandria database"}, "values": {"host_band_gap_eV": 1.89, "stable_charges": [0], "transition_levels": []}, "ground_state": {"method": "r²SCAN+rVV10", "program": "our DFT code", "energy_above_hull_meV_per_atom": 5, "magnetic_order": "none"}, "notes_on_the_results": {"notes": ["Charges from +3 to −1 were calculated, in a supercell of 72 atoms whose images lie 11.9 Å apart. There, at one mean-value k-point, away from Γ, VASP relaxed 27 defect structures with PBEsol, and then, with r²SCAN+rVV10, the best at each charge that the defect held. A relaxation stops, often at its first step in the second functional, once it is predicted to gain under 4 meV more in the first or 8 meV in the second, and that gain is counted. One that runs out of steps may have up to 50 meV left. The size correction (after Kumagai and Oba) uses a static permittivity of 9.3. Of three sites it is on the one that is lowest at a charge of +1, by 0.03 and 0.13 eV in PBEsol. Its other charges were started only there, and on another site its levels may differ.", "The defect is neutral at every Fermi level, with no level found in the gap. No positive state was found to be stable in the gap (though the crossing (+1/0) lies only 0.38 eV inside the valence band). No negative state was found to be stable in the gap.", "Counting from the valence-band top, the study from r²SCAN+rVV10's energies, in the same gap, has (+1/0) at 0.15 eV.", "At a charge of 0, with three unpaired electrons and 93% of the atoms' spin on one Co, it has 2 S at 2.29 Å and 2 Se at 2.43 Å, where Cd had 2 S at 2.53 Å and 2 Se at 2.63 Å.", "In HSE06 some of the charge is in a band at a charge of +3, so that state is left out."]}, "run_times": {"this_property": ["Our DFT code, r²SCAN single point (24 atoms, 25 k-points): 76 s on 4 vCPUs (AMD EPYC).", "Our DFT code, r²SCAN single point (24 atoms, 75 k-points): 25 s on 16 vCPUs (AMD EPYC).", "Our DFT code, r²SCAN single point with band energies (24 atoms, 25 k-points, bands at 33 k-points): 31 s on 16 vCPUs (AMD EPYC).", "Our DFT code, r²SCAN single point with band energies (24 atoms, 25 k-points, bands at 4 k-points): 43 s on 4 vCPUs (AMD EPYC).", "Our DFT code, HSE06 single point (24 atoms, 32 k-points): 5.1 min on 32 vCPUs (AMD EPYC).", "Our DFT code, r²SCAN single point with band energies (24 atoms, 32 k-points, bands at 4 k-points): 32 s on 4 vCPUs (AMD EPYC).", "Our DFT code, r²SCAN DFPT Γ-point phonons, permittivity and Born charges with their ground state (24 atoms, 48 k-points, 160-point k-mesh for the density and further k-points of its own for the field's response): 8.0 min on 16 vCPUs (AMD EPYC).", "pydefect, finite-size charge corrections, 33 runs: 2 to 3 s each on 4 vCPUs (AMD EPYC), summing to 73 s.", "Its runs, timed or not, include those on the perfect crystal, and the semilocal search for the defect's structures."]}}